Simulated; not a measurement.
{"formula": "W2MnFe5B2", "space_group": "P4/mbm", "property": "orbital make-up of the electronic states", "method": {"name": "r²SCAN, with Löwdin's projections of the states", "program": "our DFT code", "known_error": "In our tests on 61 crystals, our DFT code and VASP agreed within 0.05 eV on a centre and 1 point on a share nine times in ten, but another choice of orbitals often changes a share by 10 to 60% of itself, and typically moves a centre by 0.1 eV, or by 0.3 for an early metal's d and 0.7 for a metal's p."}, "notes": ["Our DFT code projects the states on free atoms' orbitals, made orthogonal by Löwdin's method, and our own script averages over energy, so counts and shares are approximate.", "A shell's centre is the mean energy of the middle 80% of its filled states, over all its element's atoms, and its marks are the means around their 10% and 90% points. Its count includes its share of the bonds, so a formally empty shell has one too.", "Energies are from the Fermi level, and states are counted down to −12 eV, or −17 for W 5d and B 2p. A shell may have gaps between its marks, so its centre is a mean and needn't be a level. Weight in a distant band can pull a mark far out, and the centre too.", "Densities of states are of both spins, and are converged to about 5%, except beside narrow peaks and in dips. Those at the Fermi level are averaged over about 0.1 eV, so beside a steep edge they take in its tail.", "The rest of the states lies in shells that aren't named, such as most elements' outer s, or in no orbital, as between the atoms. Most metals' empty p shells aren't projected on, so their neighbours' counts and shares take in part of that weight.", "These states are calculated without spin–orbit coupling, which would split W 5d.", "The remaining notes are on the crystal's structure and ground state.", "r²SCAN puts the magnetic metals Cr, Fe and Co too low in energy beside many of their compounds, so one that has been made can seem unstable, most of all where that element is among its competing phases.", "r²SCAN can give a metal moments that are too large, or that the real one lacks, and can choose the wrong order."], "caution": "The crystal's structure or ground state is in some doubt; see the notes after the results.", "values": {"filled_shells": {"W 5d": {"electrons_per_atom": 4.9, "centre_eV": -3.39, "lower_mark_eV": -6.2, "upper_mark_eV": -1.1}, "Mn 3d": {"electrons_per_atom": 5.8, "centre_eV": -2.2, "lower_mark_eV": -4.3, "upper_mark_eV": -0.7}, "Fe 3d": {"electrons_per_atom": 6.8, "centre_eV": -2.46, "lower_mark_eV": -4.9, "upper_mark_eV": -0.7}, "B 2p": {"electrons_per_atom": 2.8, "centre_eV": -4.69, "lower_mark_eV": -7.1, "upper_mark_eV": -1.8}}, "states_at_the_fermi_level_per_eV_per_atom": 0.65, "mean_states_per_eV_per_atom_in_ranges_from_the_fermi_level": {"−1.5 to 0 eV": 1.02, "−0.3 to 0 eV": 0.63, "0 to 0.3 eV": 0.64, "0 to 1.5 eV": 0.68}, "shares_at_the_fermi_level_percent": {"Fe 3d": 65, "W 5d": 15, "Mn 3d": 12, "B 2p": 3, "the rest": 5}, "states_at_the_fermi_level_per_eV_per_atom_of_its_element": {"W 5d": 0.48, "Mn 3d": 0.75, "Fe 3d": 0.84, "B 2p": 0.11}}, "structure": {"cell": {"a": 8.426, "c": 2.987}, "sites": [["W", "4g", 0.1779, 0.6779, 0], ["Mn", "2a", 0, 0, 0], ["Fe", "2c", 0, 0.5, 0.5], ["Fe", "8j", 0.0678, 0.217, 0.5], ["B", "4g", 0.3792, 0.8792, 0]], "relaxed_in": "r²SCAN", "starting_structure": "a calculated one from the Alexandria database"}, "ground_state": {"method": "r²SCAN", "program": "our DFT code", "energy_above_hull_meV_per_atom": 179, "magnetic_order": "ferrimagnetic", "kind_of_order_is_decided_in_this_method": false}, "notes_on_the_results": {"notes": ["Within 1.5 eV of the Fermi level the density of states, per eV and atom and averaged over about 0.1 eV, is highest (1.54) at −1.20 eV. Within 1.5 eV of the Fermi level it is lowest (0.57) at +0.80 eV.", "The remaining notes are on the crystal's structure and ground state.", "The magnetic order is undecided, since the lowest states are too close to rank with confidence.", "A non-collinear magnetic order, of which none was calculated, is likely to be lower."]}, "run_times": {"this_property": ["Our DFT code, r²SCAN single point with density of states (20 atoms, 300 k-points, 1,408-point k-mesh for the density of states, spin-polarised): 4.8 min on 16 vCPUs (Intel Xeon)."]}}